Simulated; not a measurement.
{"formula": "FrH2I", "space_group": "Pmmn", "property": "refractive index and optical absorption", "method": {"name": "r²SCAN+rVV10 by independent particles, moved to HSE06's gap, without excitons, local fields, phonons or spin–orbit coupling", "program": "dft", "known_error": "In our tests on 54 crystals with direct gaps over 1.2 eV, it missed the refractive index measured below the gap by 3% on average, while Abbe numbers were about a quarter too high, and absorption near the edge was often only half the measured."}, "notes": ["If p, d or f levels of I form a band edge, spin–orbit coupling mixes them, which can brighten a weak or forbidden transition, though not one that parity forbids.", "The onsets rest on HSE06's gap, which is too narrow in such halides, and leave out excitons, which lower a real edge and so take back part of that error. In our tests on five, that gap lay from 1.5 eV under the measured edge of absorption to 0.3 above it.", "Coordinates of k are in the reciprocal axes of the conventional cell.", "The remaining notes are on the crystal's structure and ground state.", "Nearly all the compounds of Fr from which the hull is built are copies of like elements' compounds, so a missing competing phase is likelier than usual.", "The gap in r²SCAN+rVV10 is typically 20 to 30% too narrow, by our tests.", "With spin–orbit coupling a gap in r²SCAN+rVV10 is usually too narrow, so it needn't be nearer the real one than the gap without."], "caution": "Some of these results are doubtful; see the notes after them.", "values": {"refractive_index_at_long_wavelengths": 1.72, "electronic_permittivity": 2.97, "refractive_index_at_589_nm": 1.76, "refractive_index_at_589_nm_by_polarisation": {"along a": 1.74, "along b": 1.79, "along c": 1.76}, "birefringence_at_long_wavelengths": 0.044, "birefringence_at_589_nm": 0.048, "abbe_number": 28, "onset_of_direct_absorption_at_1_per_μm_eV": 5.43, "onset_above_band_gap_eV": 0.15, "onset_of_direct_absorption_at_10_per_μm_eV": 5.57, "direct_absorption_at_589_nm_per_μm": 0, "efficiency_of_an_ideal_solar_cell_0.5_μm_thick_by_direct_absorption_percent": 0.0}, "structure": {"origin_choice": 2, "cell": {"a": 5.546, "b": 5.676, "c": 8.034}, "sites": [["Fr", "2a", 0.25, 0.25, 0.2491], ["H", "4e", 0.25, 0.6842, 0.5295], ["I", "2a", 0.25, 0.25, 0.7684]], "relaxed_in": "r²SCAN+rVV10", "starting_structure": "a guess, made by putting other elements into another crystal's structure, with its cell estimated from like compounds, by learned potentials and a fit to DFT's volumes"}, "ground_state": {"method": "r²SCAN+rVV10", "program": "dft", "energy_above_hull_meV_per_atom": 31, "magnetic_order": "none"}, "notes_on_the_results": {"notes": ["Every transition is moved up by 0.55 eV, which makes the least direct gap 5.39 eV, as in HSE06. The band gap in HSE06 is 5.28 eV, and without phonons nothing is absorbed between the two.", "The transition across r²SCAN+rVV10's least direct gap, at a point near k = (0, 0.13, 0), is weak: its Kane energy 2|p|²/m is 0.09 eV, as a mean over polarisations (0.00 along a, 0.00 along b and 0.28 along c). The first transition at that point whose mean Kane energy is 1 eV or more lies 0.12 eV higher.", "The polarisations' onsets lie close together: their spread, from where one reaches 1 per μm to where all do, is 0.06 eV.", "Up to 12 eV, the mean ε₂, smoothed by 0.1 eV, has peaks of 3.7 at 6.0 eV and 3.9 at 8.0 eV.", "Spin–orbit coupling, which is left out, narrows the least direct gap by 0.33 eV, and may move the onsets by as much."]}, "run_times": {"this_property": ["HSE06 single point with band energies (8 atoms, 24 k-points, bands at 9 k-points): 16 s on 16 vCPUs (Intel Xeon).", "r²SCAN+rVV10 single point with independent-particle optics, 2 runs (8 atoms, 72 k-points): 30 s (1 k-point for the optics, 25 empty bands) and 4.9 min (45 empty bands, k·p interpolation between the k-points) on 4 vCPUs (Intel Xeon).", "Together these used 26 vCPU-minutes."]}}